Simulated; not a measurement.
{"formula": "Ta6CrPt", "space_group": "I4/mmm", "property": "relaxed structure and formation energy", "method": {"name": "r²SCAN", "program": "our DFT code", "known_error": "On alloys and other crystals with few anions or none in our tests, it missed measured formation enthalpies by 0.05 eV per atom and volumes by 1.5% on average. Its competing phases and elements may have used any of our builds. Put on one zero, their energies agreed within 0.13 meV per atom in nine of ten, but about one magnetic run in fifty ended in another state."}, "notes": ["A learned potential took the relaxation's first steps, and DFT finished it. No distortion of lower symmetry was looked for, except any that an order of spins or orbitals brings, so the crystal may be unstable against one.", "The values with spin–orbit coupling rest on a further run, with no atom moved. All the others leave it out. In our tests on six compounds, our DFT code and VASP differed by 0.01 eV per atom on average in the coupling's effect on the formation energy.", "The hull is built from a list of measured and predicted phases of these elements, in the same method. Most of those were relaxed by a learned potential and then loosely by DFT, which in a few left the potential's cell as it was.", "In our tests the cohesive energies of 22 transition metals missed by 0.4 eV per atom on average, and a compound carries its elements' errors in proportion.", "The states at the Fermi level are averaged over about 0.1 eV.", "A label such as Ta1 counts that element's sites, in the structure's order.", "The formation energy is relative to bcc Ta, antiferromagnetic bcc Cr and fcc Pt.", "Our list of phases has no other structure of this formula, so none was compared.", "r²SCAN puts the magnetic metals Cr, Fe and Co too low in energy beside many of their compounds, so one that has been made can seem unstable, most of all where that element is among its competing phases. In our tests, the formation energies of CoSb, Co₂P, Zr₂Co, HfCo₂, FeGe, FeSi and Cr₃Si lay about 0.1 to 0.2 eV per atom above measured ones, but those of Pt's alloys with Cr or Fe (CrPt₃, FePt, FePt₃ and Fe₃Pt) lay about as far below."], "structure": {"cell": {"a": 4.538, "c": 13.089}, "sites": [["Ta", "4e", 0, 0, 0.2476], ["Ta", "8g", 0, 0.5, 0.1213], ["Cr", "2a", 0, 0, 0], ["Pt", "2b", 0, 0, 0.5]], "relaxed_in": "r²SCAN", "before_relaxation": {"source": "a calculated one from the Alexandria database", "space_group": "I4/mmm", "cell": {"a": 4.578, "c": 13.064}, "sites": [["Ta", "4e", 0, 0, 0.2471], ["Ta", "8g", 0, 0.5, 0.1216], ["Cr", "2a", 0, 0, 0], ["Pt", "2b", 0, 0, 0.5]]}}, "values": {"formation_energy_eV_per_atom": -0.142, "energy_above_hull_meV_per_atom": 113, "cohesive_energy_eV_per_atom": 7.26, "band_gap_eV": 0.0, "states_at_fermi_level_per_eV_per_atom": 0.58, "unenhanced_sommerfeld_coefficient_mJ_per_K2_per_mol_of_atoms": 1.36, "density_g_per_cm3": 16.42, "volume_Å3_per_atom": 16.85, "magnetic_order": "none", "formation_energy_with_spin_orbit_eV_per_atom": -0.154, "band_gap_with_spin_orbit_eV": 0.0, "states_at_fermi_level_with_spin_orbit_per_eV_per_atom": 0.58, "dimensions_of_bonding": 3, "is_polar": false, "nearest_neighbours_Å": {"Ta–Cr": 2.77, "Ta–Pt": 2.77, "Ta–Ta": 2.81}, "neighbours": {"Ta1": "12 Ta (4 at 2.81, 4 at 2.84 and 4 at 3.21 Å), 1 Cr at 3.24 Å and 1 Pt at 3.30 Å", "Ta2": "2 Cr at 2.77 Å, 2 Pt at 2.77 Å and 10 Ta at 2.81 to 3.37 Å", "Cr": "10 Ta (8 at 2.77 and 2 at 3.24 Å) and 4 Pt at 3.21 Å", "Pt": "10 Ta (8 at 2.77 and 2 at 3.30 Å) and 4 Cr at 3.21 Å"}, "lowest_mixture_of_other_formulas": [{"formula": "Ta13Pt3", "space_group": "Pmmm", "share_of_atoms": 0.667, "formation_energy_eV_per_atom": -0.381, "structure_is_from": "our own calculations"}, {"formula": "Ta", "space_group": "P-42_1m", "share_of_atoms": 0.208, "formation_energy_eV_per_atom": -0.01, "lies_below_the_elements_reference": true, "structure_is_from": "the Materials Project"}, {"formula": "Cr", "share_of_atoms": 0.125}], "energy_above_that_mixture_meV_per_atom": 113}, "notes_on_the_results": {"notes": ["No lower state came from starting with parallel or opposed spins."]}, "run_times": {"relaxation_and_ground_state": ["The learned potential PET-OMat, first guess at the structure, which DFT may not use (8 atoms): 8 s on 4 vCPUs (AMD EPYC).", "Our DFT code, r²SCAN single point, 13 runs: from 6 s (8 atoms, 243 k-points, spin-polarised, light settings) to 36 s (16 atoms, 128 k-points, spin-polarised, light settings) on 4 vCPUs, summing to 3.5 min.", "Our DFT code, r²SCAN single point, 4 runs (16 atoms, spin-polarised, light settings): from 12 s (128 k-points) to 29 s (144 k-points) on 16 vCPUs, summing to 71 s.", "Our DFT code, r²SCAN relaxation (8 atoms, 256 k-points, 5 steps): 12 s on 4 vCPUs (AMD EPYC).", "Our DFT code, r²SCAN relaxation, 5 runs: from 10 s (8 atoms, 800 k-points, 5 steps) to 78 s (16 atoms, 128 k-points, spin-polarised, 7 steps) on 16 vCPUs (AMD EPYC), summing to 2.5 min.", "Our DFT code, r²SCAN single point with band energies (8 atoms, 400 k-points, bands at 153 k-points): 12 s on 4 vCPUs (AMD EPYC).", "Our DFT code, r²SCAN single point with density of states (8 atoms, 147 k-points, 1,176-point k-mesh for the density of states): 13 s on 4 vCPUs (Intel Xeon).", "Our DFT code, r²SCAN+SOC single point with density of states (8 atoms, 147 k-points, 1,176-point k-mesh for the density of states): 15 s on 16 vCPUs (AMD EPYC).", "Together these used 80 vCPU-minutes."]}}